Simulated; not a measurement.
{"material": "amorphous In₈₀Sn₂₀ oxide", "family": "amorphous oxide semiconductors", "design": {"base": "In", "second": "Sn", "second_percent": 20, "third": null, "third_percent": 0, "fourth": null, "fourth_percent": 0}, "nominal_atomic_percent": {"In": 30.77, "O": 61.54, "Sn": 7.69}, "method": "One cell of this glass, which learned potentials quenched from the melt and DFT then relaxed. One cell's values scatter about the glass's. Springs kept the hot anions from pairing. So fast a quench leaves more disorder than a real glass has, and the composition may really crystallise or unmix. VASP then calculated the cells in r²SCAN+rVV10 at one k-point, without spin. A cell counts as relaxed if no force is over 0.15 eV/Å. A learned potential proposes how the ions follow a strain or a field, and directions in which it slides are pinned. That can leave one cell's modulus a fifth too high. The moduli are Voigt's averages, an upper bound. Neighbours are counted within 1.32 times the cation's usual distance to its three nearest anions, and their means are over the cations. The mean bond length averages each kind of bond's median. The formation energy is from the elements' crystals and molecules, whose runs had their own cutoff and k-meshes, with no correction. The electrons' responses are plain r²SCAN's. ε∞ is from our DFT code, by perturbation theory on a 3×3×3 mesh, with the cells as VASP had relaxed them. The ions' part of κ is VASP's, with Born charges from a finite field at one k-point. The spectrum is VASP's, of independent electrons on a 3×3×3 mesh, with the empty bands raised by HSE06's shift. Tauc's line is fitted where α is 30,000 to 200,000 per cm, and no gap is given where it ends well below the cells' lowest transitions. The index is at 633 nm, from our DFT code's ε∞, with that spectrum's dispersion.", "check_against_measurements": {"summary": "Against measurements on dense films and bulk glasses of oxides and oxynitrides, this method's mean error, and its root-mean-square error in a change, were: density 1% low and 5% (45 cases); Young's modulus 18% low and 21% (29 cases); index 1% high and 3% (34 cases); dielectric constant κ 3% low and 37% (76 cases); Tauc gap 13% low and 23% (31 cases, and 1 with no value). Over amorphous materials of all sorts, they were 1% high and 2% for 50 bond lengths, and 1% high and 13% for 53 coordination numbers. No formation energy or thermal conductivity was compared. Those cases had ε∞ from VASP's finite field at one k-point, so the index and κ with our DFT code's ε∞ haven't been compared with measurements.", "properties": {"density": {"bar": "met", "least_change_taken_as_resolved": "12%"}, "Young's modulus": {"bar": "missed, with an error in a change of 21% (23% among films), against a bar of 11% and 64% for predicting no change", "least_change_taken_as_resolved": "26%"}, "refractive index": {"bar": "missed, with an error in a change of 4.1% among films, against a bar of 3.5% and 19% for predicting no change", "least_change_taken_as_resolved": "7%"}, "dielectric constant κ": {"bar": "missed, with an error in a change of 37% (45% among films), against a bar of 15% and 90% for predicting no change", "least_change_taken_as_resolved": "57%"}, "mean bond length": {"bar": "missed, with an error in a change of 2.7% among films, against a bar of 2% and 22% for predicting no change", "least_change_taken_as_resolved": "4%"}, "mean coordination number": {"bar": "missed, with an error in a change of 13% (15% among films), against a bar of 10% and 69% for predicting no change", "least_change_taken_as_resolved": "17%"}}}, "atoms_in_the_cell": {"In": 30, "O": 59, "Sn": 7}, "density_g_per_cm3": 6.917, "youngs_modulus_gpa": 112.204, "mean_coordination": 5.757, "mean_bond_length_angstrom": 2.146, "formation_energy_ev_per_atom": -1.775, "static_dielectric_constant": 18.668, "refractive_index": 2.227, "bulk_modulus_gpa": 129.859, "shear_modulus_gpa": 41.373, "electronic_dielectric_constant": 4.595, "hse06_gap_between_levels_at_gamma_ev": 1.886, "failures": [], "structure_from_the_learned_potential": {"cubic_cell_side_angstrom": 10.797, "positions_angstrom": {"In": [[2.23, 7.449, 5.842], [1.657, 2.529, 5.534], [2.377, 3.599, 0.207], [5.732, 2.307, 10.234], [6.775, 7.459, 9.277], [9.892, 7.395, 7.649], [0.027, 8.247, 3.141], [4.374, 4.427, 5.595], [10.623, 9.286, 10.165], [4.306, 4.679, 8.667], [10.203, 3.823, 2.363], [10.224, 0.83, 3.144], [7.609, 1.242, 1.636], [8.044, 9.631, 4.913], [7.872, 10.402, 8.998], [9.356, 1.898, 6.577], [1.039, 4.645, 8.168], [7.213, 3.423, 4.097], [10.395, 5.098, 5.255], [0.375, 10.224, 6.755], [2.133, 0.149, 0.889], [4.238, 2.422, 2.903], [7.928, 4.718, 10.651], [2.77, 7.863, 9.396], [4.912, 7.741, 3.661], [7.922, 8.478, 1.533], [3.104, 0.796, 8.542], [7.612, 6.519, 4.358], [5.065, 9.077, 6.696], [0.206, 6.364, 0.336]], "O": [[0.96, 6.524, 3.803], [7.607, 0.601, 5.941], [7.06, 6.629, 0.45], [3.552, 10.126, 10.059], [0.96, 0.338, 10.037], [3.747, 2.59, 9.486], [10.629, 0.944, 5.19], [9.494, 9.085, 6.31], [2.97, 1.956, 1.325], [10.76, 3.502, 6.719], [6.439, 8.251, 5.13], [0.902, 10.174, 2.599], [2.784, 3.996, 6.934], [9.449, 5.204, 1.079], [1.205, 9.101, 4.964], [7.817, 3.204, 6.305], [5.405, 2.493, 4.949], [6.698, 1.351, 8.643], [3.427, 8.023, 7.461], [5.994, 8.893, 2.256], [8.243, 2.623, 10.759], [5.757, 4.425, 10.396], [6.857, 9.272, 10.585], [1.252, 4.913, 1.516], [6.326, 5.12, 5.295], [8.43, 10.457, 2.868], [0.651, 3.218, 9.766], [8.817, 4.872, 3.847], [6.665, 9.037, 7.909], [4.661, 7.592, 10.5], [5.62, 6.19, 7.894], [9.083, 0.067, 0.054], [8.759, 2.339, 3.102], [6.211, 2.799, 2.34], [9.948, 8.14, 1.173], [8.805, 8.018, 3.6], [3.576, 7.031, 2.158], [8.074, 5.596, 8.805], [4.587, 0.358, 7.049], [1.73, 0.98, 7.065], [9.63, 0.848, 8.338], [3.879, 4.513, 1.542], [8.936, 8.475, 9.19], [6.075, 6.106, 2.895], [1.458, 8.096, 0.135], [0.027, 1.959, 1.423], [3.155, 3.841, 4.018], [2.633, 5.439, 9.555], [2.802, 1.287, 4.188], [8.695, 6.162, 6.271], [3.604, 6.293, 4.796], [5.755, 0.722, 0.755], [10.723, 6.105, 9.14], [5.562, 3.578, 7.436], [3.54, 9.999, 2.097], [0.818, 8.804, 8.246], [0.714, 6.27, 6.602], [0.564, 3.656, 4.079], [3.864, 9.073, 4.904]], "Sn": [[5.031, 9.58, 0.623], [10.166, 1.708, 10.244], [5.15, 6.029, 1.083], [2.565, 5.484, 2.996], [2.586, 10.191, 3.898], [7.168, 5.001, 7.151], [6.081, 1.692, 6.718]]}}, "structure_relaxed_by_dft": {"cubic_cell_side_angstrom": 10.781, "positions_angstrom": {"In": [[2.222, 7.446, 5.864], [1.651, 2.525, 5.528], [2.371, 3.588, 0.208], [5.713, 2.304, 10.233], [6.762, 7.449, 9.268], [9.864, 7.373, 7.639], [0.026, 8.231, 3.14], [4.359, 4.428, 5.588], [10.607, 9.272, 10.145], [4.297, 4.677, 8.664], [10.187, 3.817, 2.348], [10.223, 0.834, 3.131], [7.607, 1.233, 1.621], [8.036, 9.618, 4.907], [7.859, 10.387, 8.971], [9.342, 1.906, 6.555], [1.04, 4.651, 8.154], [7.199, 3.421, 4.075], [10.376, 5.092, 5.231], [0.362, 10.213, 6.753], [2.129, 0.132, 0.886], [4.236, 2.403, 2.898], [7.906, 4.713, 10.636], [2.776, 7.886, 9.39], [4.894, 7.727, 3.666], [7.922, 8.476, 1.53], [3.075, 0.8, 8.543], [7.593, 6.511, 4.346], [5.063, 9.084, 6.678], [0.226, 6.363, 0.339]], "O": [[0.933, 6.491, 3.792], [7.59, 0.593, 5.948], [7.054, 6.622, 0.46], [3.555, 10.1, 10.04], [0.977, 0.343, 9.998], [3.737, 2.589, 9.474], [10.609, 0.931, 5.179], [9.477, 9.062, 6.305], [2.966, 1.942, 1.324], [10.74, 3.503, 6.709], [6.429, 8.242, 5.123], [0.904, 10.155, 2.579], [2.783, 3.991, 6.936], [9.45, 5.184, 1.046], [1.193, 9.081, 4.952], [7.804, 3.205, 6.287], [5.401, 2.473, 4.928], [6.694, 1.361, 8.64], [3.437, 8.025, 7.458], [5.991, 8.871, 2.265], [8.242, 2.618, 10.738], [5.741, 4.425, 10.381], [6.851, 9.273, 10.573], [1.25, 4.899, 1.515], [6.304, 5.115, 5.28], [8.426, 10.434, 2.862], [0.661, 3.207, 9.728], [8.8, 4.87, 3.819], [6.65, 9.026, 7.898], [4.655, 7.577, 10.492], [5.613, 6.186, 7.879], [9.083, 0.066, 0.056], [8.745, 2.329, 3.095], [6.205, 2.803, 2.308], [9.941, 8.121, 1.174], [8.792, 8.005, 3.598], [3.551, 7.028, 2.161], [8.069, 5.567, 8.782], [4.578, 0.37, 7.061], [1.728, 0.978, 7.043], [9.624, 0.84, 8.312], [3.871, 4.501, 1.539], [8.918, 8.457, 9.182], [6.047, 6.075, 2.896], [1.471, 8.116, 0.153], [0.045, 1.955, 1.404], [3.142, 3.823, 4.017], [2.621, 5.435, 9.56], [2.797, 1.275, 4.194], [8.676, 6.15, 6.252], [3.584, 6.29, 4.798], [5.738, 0.719, 0.768], [10.707, 6.105, 9.132], [5.553, 3.573, 7.431], [3.551, 9.984, 2.106], [0.83, 8.788, 8.228], [0.709, 6.254, 6.592], [0.552, 3.624, 4.068], [3.86, 9.076, 4.902]], "Sn": [[5.028, 9.566, 0.633], [10.157, 1.71, 10.214], [5.136, 6.019, 1.082], [2.555, 5.47, 2.998], [2.574, 10.17, 3.888], [7.153, 4.993, 7.13], [6.069, 1.696, 6.714]]}}, "run_times": ["melt and quench on the learned potential PET-MAD-S 1.6, 3 runs (99 atoms): 3,208 to 3,982 s each on 16 vCPUs (AMD EPYC, Intel Xeon).", "r²SCAN response to a field in our DFT code, 4 runs (96 to 99 atoms): 30 to 31 s each on one H100."]}